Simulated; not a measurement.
{"formula": "Y6P5Br", "space_group": "C2/m", "property": "optical response and colour of a metal", "method": {"name": "r²SCAN", "program": "dft", "known_error": "In our tests on 21 metals, its reflectance near 633 nm missed the measured one by 4 percentage points in the median, but by 19 to 28 in copper, TiN and AuAl₂, and in an earlier test by 38 in VN."}, "notes": ["The spectrum is that of independent particles, without local fields or spin–orbit coupling. The free electrons' damping isn't calculated, but taken as 0.1 eV. The transitions between bands are smeared by 0.1 eV, and their lifetimes, which would smooth peaks and dips, are left out.", "A reflectance is a flat surface's at normal incidence, and the colour is that of its mirror reflection in daylight. They and ε are means over polarisations. The film is free-standing and has that mean ε, and the sunlight is AM1.5G. The sphere is far smaller than the wavelength, and a value for a range is a mean over photon energy.", "The lowest plasmon is taken as the first energy at which ε₁ rises through zero with an ε₂ under 2, or under 5 if that zero is sharp. The strongest peak of energy loss can lie far higher."], "structure": {"cell": {"a": 7, "b": 12.091, "c": 6.979, "beta": 109.51}, "sites": [["Y", "4i", 0.2333, 0, 0.761], ["Y", "8j", 0.2352, 0.1773, 0.2388], ["P", "2a", 0, 0, 0], ["P", "4g", 0, 0.3393, 0], ["P", "4h", 0, 0.1676, 0.5], ["Br", "2d", 0, 0.5, 0.5]], "relaxed_in": "r²SCAN", "starting_structure": "a calculated one from the Alexandria database"}, "values": {"unscreened_plasma_energy_of_free_electrons_eV": 3.91, "least_unscreened_plasma_energy_over_polarisations_eV": 3.8, "polarisation_of_plasmon_and_onset": "none, as they are those of the mean ε", "lowest_plasmon_eV": 1.39, "interband_onset_eV": null, "width_of_clear_window_above_plasmon_eV": 0.0, "reflectance_percent": {"450 nm": 31, "550 nm": 29, "633 nm": 23, "650 nm": 21}, "permittivity_at_633_nm": {"ε1": 7.8, "ε2": 1.8}, "interband_ε2": {"0.5 eV": 6.0, "0.75 eV": 3.3, "1 eV": 2.3, "1.25 eV": 1.4, "1.5 eV": 0.95, "2 eV": 2.1, "3 eV": 8.0, "5 eV": 8.4}, "colour_CIELAB": {"L*": 60, "a*": -3, "b*": -4, "C*": 5}, "sunlight_absorbed_by_an_opaque_piece_percent": 62, "daylight_through_a_10_nm_film_percent": 57, "width_of_hyperbolic_range_eV": 0.0, "absorption_of_a_small_sphere_in_water_um2_per_um3": {"400 to 700 nm": 8.6, "700 to 1350 nm": 18}, "mean_interband_ε2_from_800_to_2500_nm": 2.4}, "ground_state": {"method": "r²SCAN", "program": "dft", "energy_above_hull_meV_per_atom": 0, "magnetic_order": "none"}, "notes_on_the_results": {"notes": ["The free electrons' plasma energy is 3.91 eV (4.0 along b, 3.9 at 27° from c and 3.8 at 47° from a). With the transitions between bands, the lowest plasmon lies at 1.39 eV, where the mean ε₁ rises through zero and ε₂, with the free electrons' part, is 1.7.", "Up to 8 eV, the mean ε₂ of the transitions between bands has a local peak of 9.0 at 4.7 eV. It is already over 1 at 0.3 eV, the lowest energy that is looked at, so no onset is given. But it falls under 1 higher up. Counting only energies below 5 eV, it stays there longest from 1.46 eV, and that stretch ends at 1.85 eV. It is over 1 at the plasmon, so no clear window, in which it would stay under 1, opens there.", "At 633 nm, depending on the polarisation, the reflectance runs from 22 to 25%, a contrast of 3 points.", "Between 0.5 and 5 eV, a small sphere of it in water absorbs with its most prominent peak at 1.20 eV, where its cross-section for each volume is 57 μm² per μm³ and ε is −3.4 + 1.8i for the polarisation that absorbs most. The sphere's plasmon needs ε₁ near −3.5 and a small ε₂.", "From 6.38 eV to 6.48 eV, ε₁ is negative for one polarisation and positive for another. But to count as hyperbolic it has to be larger in size than ε₂ in both, and no such range is 0.05 eV wide. Within that stretch it comes nearest at 6.41 eV, where ε is −0.20 + 7.9i along c and 0.21 + 7.7i perpendicular to the bc plane."]}, "run_times": {"this_property": ["r²SCAN single point with independent-particle optics (12 atoms, 240 k-points, 120-point k-mesh for the optics, 159 bands, k·p interpolation between the k-points): 83 s on 16 vCPUs (Intel Xeon)."]}}